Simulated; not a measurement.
{"material": "amorphous Be₀.₉Hf₀.₁O₁.₁ on Si", "family": "amorphous insulators on silicon, germanium and other cubic channels", "design": {"channel": "Si", "host": "Be", "guest": "Hf", "share": 0.1, "nitrogen": 0}, "what": "one cell of amorphous Be₀.₉Hf₀.₁O₁.₁", "formula": "Be60Hf7O74", "method": "Quenched from the melt with the learned potential PET-MAD, which also gave the vibrations, and relaxed with its cell in r²SCAN (our DFT code). The gap with vibrations is from one snapshot, so its difference from the gap at rest is noisy. A gap is at Γ. It passes over one filled level for every 20 anions, and up to as many empty ones that are spread over fewer than ten atoms. The optical permittivity is from r²SCAN in VASP.", "check_against_measurements": {"summary": "This method failed its check, against internal photoemission from one group on 12 channels and photoemission from seven groups on silicon. Between channels, a change in the insulator's conduction edge over the channel's valence edge was 0.68 eV off (root mean square), where 0.5 was allowed and predicting no change gives 0.70. A change of insulator was 0.69 eV off for electrons, against 0.64, and 0.87 for holes, against 0.92. Without silica, both were about twice as far off as predicting no change. Against internal photoemission, the conduction edges of insulators other than silica lay 0.5 eV too low on silicon, on average, and 0.5 eV too high on germanium. Barriers for holes were 0.7 eV too high on average, and Al₂O₃'s and HfO₂'s on silicon 0.9 to 2.3 eV too high. Nine of the alloy channels weren't compared, SiGe among them. The channel's gap, which the barrier for electrons subtracts, is unchecked, as are the density, the permittivity and the bonds.", "properties": {}}, "caveats": ["By our own rule, a cell is partly crystallised if its cations' strongest Bragg peak is over half a perfect crystal's. Glassy ones have 0.15 to 0.4 of it, and some lie between.", "The hybrid's gaps of these glasses can miss those of real films by about 2 eV either way. Silica's is 9.9 eV against a measured 8.9 (Afanas'ev and Stesmans, 2000)."], "quench_ps": 14.7, "partly_crystallised": false, "density_g_cm3": 3.654, "optical_permittivity_zz": 2.883, "gap_ev": {"r2scan": 5.361, "hse06": 6.535, "dielectric_dependent_pbe0": 7.854, "dielectric_dependent_pbe0_with_vibrations": 7.963}, "cations": {"Be": {"anions_around": 3.467, "median_bond_angstrom": 1.591}, "Hf": {"anions_around": 6.143, "median_bond_angstrom": 2.081}}, "largest_force_left_ev_angstrom": 0.04, "structure_from_learned_potential": {"lattice_angstrom": [[11.087, 0.0, 0.0], [0.0, 11.087, 0.0], [0.0, 0.0, 11.087]], "sites_fractional": [["O", 0.6009, 0.5149, 0.1217], ["Be", 0.2161, 0.2285, 0.7849], ["Be", 0.0707, 0.8765, 0.9113], ["Be", 0.441, 0.0027, 0.162], ["Be", 0.8818, 0.8913, 0.2862], ["Be", 0.3485, 0.1607, 0.9759], ["Be", 0.3026, 0.4754, 0.9246], ["Be", 0.8541, 0.3486, 0.6773], ["O", 0.874, 0.3731, 0.825], ["O", 0.8543, 0.5922, 0.7253], ["O", 0.1374, 0.7894, 0.3933], ["O", 0.4602, 0.883, 0.0756], ["O", 0.2272, 0.1716, 0.9093], ["O", 0.714, 0.2075, 0.9084], ["Be", 0.1871, 0.7354, 0.694], ["Be", 0.4236, 0.8559, 0.3651], ["Be", 0.8274, 0.5218, 0.0659], ["Be", 0.567, 0.9827, 0.0097], ["O", 0.2632, 0.1364, 0.3245], ["O", 0.4299, 0.9765, 0.3022], ["Be", 0.9415, 0.4513, 0.2724], ["Be", 0.7731, 0.6274, 0.8344], ["O", 0.4599, 0.8257, 0.4973], ["O", 0.0927, 0.6429, 0.6512], ["Be", 0.3453, 0.8116, 0.1482], ["Be", 0.9344, 0.6729, 0.6324], ["O", 0.3823, 0.278, 0.1771], ["O", 0.9382, 0.9133, 0.8617], ["O", 0.3745, 0.5239, 0.2064], ["Be", 0.9341, 0.2815, 0.3617], ["Be", 0.1121, 0.3068, 0.1951], ["Be", 0.1438, 0.1416, 0.3859], ["O", 0.9194, 0.5563, 0.1745], ["O", 0.9784, 0.1691, 0.9212], ["Hf", 0.1218, 0.4654, 0.6869], ["O", 0.59, 0.6818, 0.6446], ["Be", 0.5926, 0.7622, 0.7713], ["O", 0.6502, 0.5327, 0.8351], ["O", 0.6215, 0.2821, 0.1894], ["O", 0.8363, 0.1135, 0.1084], ["O", 0.6256, 0.1056, 0.6439], ["Be", 0.211, 0.7706, 0.2737], ["O", 0.8719, 0.2012, 0.6973], ["O", 0.8659, 0.5877, 0.9512], ["Be", 0.626, 0.6385, 0.1814], ["Be", 0.0076, 0.9019, 0.7302], ["O", 0.8527, 0.4016, 0.3903], ["O", 0.1063, 0.983, 0.0092], ["Be", 0.1968, 0.9628, 0.7193], ["Be", 0.4006, 0.8719, 0.6527], ["O", 0.4705, 0.2342, 0.9725], ["Be", 0.6049, 0.0051, 0.7513], ["Be", 0.3246, 0.3901, 0.2266], ["Be", 0.4649, 0.5057, 0.0958], ["O", 0.0562, 0.5183, 0.855], ["O", 0.2292, 0.4378, 0.5277], ["O", 0.0764, 0.0255, 0.6924], ["Be", 0.0616, 0.9032, 0.4248], ["Be", 0.9685, 0.2525, 0.8075], ["Be", 0.2666, 0.5972, 0.1263], ["O", 0.5578, 0.0781, 0.1257], ["Be", 0.6764, 0.7822, 0.968], ["Be", 0.7836, 0.3286, 0.9259], ["Be", 0.5414, 0.5757, 0.9095], ["O", 0.0916, 0.2701, 0.7296], ["Be", 0.824, 0.8619, 0.7785], ["O", 0.703, 0.9232, 0.0159], ["O", 0.7448, 0.9255, 0.264], ["O", 0.7321, 0.7647, 0.8353], ["Be", 0.9167, 0.5115, 0.8299], ["O", 0.2004, 0.3742, 0.2776], ["O", 0.5403, 0.8803, 0.7045], ["Be", 0.687, 0.9443, 0.4008], ["O", 0.1495, 0.6513, 0.2043], ["O", 0.1367, 0.1909, 0.1273], ["Be", 0.5671, 0.1057, 0.521], ["Be", 0.5598, 0.5954, 0.4155], ["O", 0.0907, 0.0325, 0.4504], ["Be", 0.2763, 0.1766, 0.1881], ["O", 0.354, 0.7578, 0.2877], ["Be", 0.3611, 0.4811, 0.5314], ["O", 0.7811, 0.3931, 0.0494], ["O", 0.0421, 0.4998, 0.3736], ["O", 0.4144, 0.5913, 0.4549], ["Be", 0.9436, 0.493, 0.4828], ["O", 0.3209, 0.7439, 0.651], ["O", 0.2765, 0.4281, 0.7942], ["O", 0.9258, 0.8603, 0.4139], ["O", 0.9754, 0.3264, 0.2134], ["Be", 0.3659, 0.3565, 0.7116], ["Hf", 0.0028, 0.1413, 0.5814], ["Be", 0.5009, 0.2308, 0.1147], ["O", 0.9077, 0.8237, 0.6569], ["O", 0.2106, 0.5067, 0.0287], ["O", 0.645, 0.5105, 0.4679], ["O", 0.6953, 0.7284, 0.1045], ["Be", 0.7692, 0.0895, 0.6587], ["Be", 0.392, 0.7085, 0.5384], ["O", 0.4359, 0.5018, 0.9605], ["O", 0.9652, 0.8265, 0.199], ["Be", 0.4397, 0.7678, 0.9964], ["Be", 0.2161, 0.9894, 0.0936], ["Be", 0.576, 0.1715, 0.9083], ["Hf", 0.0494, 0.5948, 0.024], ["O", 0.1418, 0.8441, 0.7771], ["O", 0.4297, 0.1166, 0.5035], ["O", 0.9135, 0.6329, 0.4901], ["Be", 0.4157, 0.6304, 0.3009], ["Be", 0.3644, 0.1134, 0.6265], ["Hf", 0.6996, 0.1266, 0.2396], ["Hf", 0.8315, 0.0622, 0.9302], ["O", 0.3399, 0.7026, 0.0606], ["O", 0.6391, 0.0755, 0.402], ["Hf", 0.0028, 0.6828, 0.3355], ["O", 0.0622, 0.2552, 0.4319], ["Be", 0.7433, 0.4168, 0.4737], ["O", 0.074, 0.7631, 0.9955], ["Be", 0.8453, 0.89, 0.5376], ["Be", 0.3758, 0.0807, 0.3808], ["O", 0.2106, 0.8753, 0.1715], ["Be", 0.0753, 0.8517, 0.1093], ["Be", 0.6667, 0.3925, 0.1239], ["Hf", 0.6202, 0.5045, 0.6567], ["O", 0.8585, 0.0358, 0.5558], ["O", 0.3208, 0.9867, 0.6704], ["Be", 0.5905, 0.8156, 0.5758], ["O", 0.7546, 0.9904, 0.7714], ["O", 0.9672, 0.4158, 0.6021], ["Be", 0.1076, 0.137, 0.9876], ["O", 0.4526, 0.4355, 0.6328], ["Be", 0.9167, 0.1982, 0.1857], ["O", 0.329, 0.2256, 0.6984], ["Be", 0.7197, 0.8588, 0.1408], ["O", 0.7038, 0.861, 0.5065], ["O", 0.3285, 0.0713, 0.0942], ["O", 0.8621, 0.1717, 0.3158], ["O", 0.5361, 0.722, 0.909], ["O", 0.7355, 0.373, 0.6068], ["O", 0.558, 0.661, 0.2976], ["O", 0.5487, 0.0384, 0.8812], ["Be", 0.1476, 0.4019, 0.406]]}, "structure_after_r2scan": {"lattice_angstrom": [[11.025, -0.298, -0.103], [-0.298, 11.284, -0.158], [-0.103, -0.158, 10.877]], "sites_fractional": [["O", 0.6073, 0.5087, 0.1407], ["Be", 0.2164, 0.2354, 0.7833], ["Be", 0.0695, 0.8778, 0.9123], ["Be", 0.4386, 0.005, 0.1609], ["Be", 0.884, 0.8848, 0.2878], ["Be", 0.3517, 0.1613, 0.9739], ["Be", 0.2984, 0.472, 0.9301], ["Be", 0.8479, 0.3404, 0.6692], ["O", 0.8694, 0.3689, 0.822], ["O", 0.8382, 0.5849, 0.7212], ["O", 0.141, 0.7938, 0.395], ["O", 0.4507, 0.8846, 0.0684], ["O", 0.2297, 0.1729, 0.9056], ["O", 0.7197, 0.1981, 0.9093], ["Be", 0.1826, 0.7387, 0.6949], ["Be", 0.4204, 0.8626, 0.3656], ["Be", 0.8231, 0.5217, 0.0665], ["Be", 0.5644, 0.9778, 0.0088], ["O", 0.2683, 0.1475, 0.325], ["O", 0.422, 0.9802, 0.3021], ["Be", 0.9413, 0.4497, 0.2709], ["Be", 0.7691, 0.6267, 0.84], ["O", 0.4542, 0.8309, 0.4989], ["O", 0.0851, 0.6423, 0.6542], ["Be", 0.3417, 0.81, 0.142], ["Be", 0.9295, 0.6689, 0.6321], ["O", 0.387, 0.292, 0.1761], ["O", 0.9392, 0.9142, 0.8619], ["O", 0.377, 0.5313, 0.2068], ["Be", 0.9391, 0.2858, 0.3668], ["Be", 0.1152, 0.3149, 0.1915], ["Be", 0.1469, 0.1505, 0.3834], ["O", 0.9161, 0.5567, 0.1795], ["O", 0.9807, 0.1697, 0.9171], ["Hf", 0.1193, 0.4671, 0.6872], ["O", 0.5897, 0.6799, 0.6338], ["Be", 0.5903, 0.7569, 0.7663], ["O", 0.6431, 0.5361, 0.8389], ["O", 0.6274, 0.2792, 0.1994], ["O", 0.8398, 0.1102, 0.1118], ["O", 0.6278, 0.096, 0.6467], ["Be", 0.2122, 0.7714, 0.2738], ["O", 0.8701, 0.1987, 0.6873], ["O", 0.8633, 0.5862, 0.9513], ["Be", 0.6303, 0.639, 0.1897], ["Be", 0.0083, 0.9018, 0.7284], ["O", 0.8507, 0.3996, 0.385], ["O", 0.107, 0.9855, 0.0119], ["Be", 0.2, 0.9667, 0.7197], ["Be", 0.4007, 0.8747, 0.6522], ["O", 0.4796, 0.2304, 0.9751], ["Be", 0.6058, 0.9987, 0.7525], ["Be", 0.3289, 0.3989, 0.2308], ["Be", 0.4711, 0.4988, 0.1036], ["O", 0.05, 0.5202, 0.8528], ["O", 0.2317, 0.4476, 0.5331], ["O", 0.0796, 0.0228, 0.685], ["Be", 0.0659, 0.9044, 0.4226], ["Be", 0.9661, 0.2518, 0.8031], ["Be", 0.2678, 0.595, 0.1263], ["O", 0.5624, 0.0719, 0.127], ["Be", 0.6704, 0.7798, 0.9666], ["Be", 0.7841, 0.3224, 0.9265], ["Be", 0.5316, 0.5766, 0.905], ["O", 0.0899, 0.2708, 0.7254], ["Be", 0.8234, 0.8581, 0.7788], ["O", 0.6979, 0.9188, 0.0154], ["O", 0.7514, 0.9254, 0.2659], ["O", 0.7313, 0.7607, 0.836], ["Be", 0.9084, 0.5078, 0.8264], ["O", 0.2051, 0.3813, 0.2815], ["O", 0.5413, 0.8731, 0.7062], ["Be", 0.6956, 0.9457, 0.4034], ["O", 0.1481, 0.652, 0.2027], ["O", 0.1404, 0.1989, 0.1263], ["Be", 0.5692, 0.1021, 0.5219], ["Be", 0.5654, 0.6036, 0.4232], ["O", 0.0902, 0.037, 0.4377], ["Be", 0.2785, 0.1857, 0.1875], ["O", 0.3559, 0.7595, 0.284], ["Be", 0.367, 0.4892, 0.5357], ["O", 0.7775, 0.3926, 0.0492], ["O", 0.0448, 0.5028, 0.3773], ["O", 0.4151, 0.5969, 0.4564], ["Be", 0.9402, 0.4918, 0.4813], ["O", 0.3167, 0.7461, 0.6525], ["O", 0.2741, 0.4261, 0.7953], ["O", 0.9287, 0.8523, 0.4165], ["O", 0.9784, 0.3278, 0.2117], ["Be", 0.3661, 0.3621, 0.7088], ["Hf", 0.0047, 0.1366, 0.5771], ["Be", 0.5033, 0.2395, 0.1193], ["O", 0.9047, 0.8168, 0.6573], ["O", 0.2033, 0.501, 0.0311], ["O", 0.6446, 0.5082, 0.4594], ["O", 0.6911, 0.7278, 0.1039], ["Be", 0.7705, 0.0809, 0.6559], ["Be", 0.3877, 0.7114, 0.5386], ["O", 0.4345, 0.4996, 0.9678], ["O", 0.9654, 0.8229, 0.1987], ["Be", 0.4316, 0.7661, 0.9884], ["Be", 0.219, 0.9886, 0.0953], ["Be", 0.5802, 0.164, 0.9115], ["Hf", 0.0494, 0.5975, 0.0249], ["O", 0.1414, 0.8497, 0.7766], ["O", 0.4333, 0.1193, 0.5054], ["O", 0.9063, 0.6274, 0.4878], ["Be", 0.4201, 0.6386, 0.3042], ["Be", 0.3684, 0.1166, 0.6296], ["Hf", 0.7025, 0.1255, 0.2428], ["Hf", 0.8339, 0.0583, 0.9315], ["O", 0.3307, 0.7005, 0.0524], ["O", 0.6418, 0.0697, 0.4039], ["Hf", 0.0002, 0.6808, 0.3375], ["O", 0.0674, 0.259, 0.4353], ["Be", 0.7356, 0.412, 0.4627], ["O", 0.0708, 0.7635, 0.9914], ["Be", 0.845, 0.8805, 0.5374], ["Be", 0.3746, 0.085, 0.3806], ["O", 0.212, 0.8743, 0.1698], ["Be", 0.0742, 0.8485, 0.1103], ["Be", 0.6714, 0.3907, 0.1358], ["Hf", 0.6353, 0.5086, 0.6535], ["O", 0.8584, 0.0246, 0.5534], ["O", 0.327, 0.9893, 0.6741], ["Be", 0.5885, 0.8147, 0.5731], ["O", 0.7558, 0.9832, 0.77], ["O", 0.9621, 0.4166, 0.6011], ["Be", 0.1107, 0.1395, 0.9863], ["O", 0.4567, 0.4427, 0.6357], ["Be", 0.9232, 0.1958, 0.1913], ["O", 0.3284, 0.2301, 0.6949], ["Be", 0.7168, 0.8587, 0.1414], ["O", 0.7023, 0.8553, 0.502], ["O", 0.33, 0.0775, 0.0955], ["O", 0.8693, 0.1716, 0.3233], ["O", 0.5288, 0.7196, 0.9036], ["O", 0.729, 0.3672, 0.5971], ["O", 0.5636, 0.6714, 0.3055], ["O", 0.5469, 0.0334, 0.8809], ["Be", 0.1513, 0.4118, 0.4089]]}, "run_times": ["r²SCAN and HSE06 on the channel's crystal in our DFT code (8 atoms): 26 s on 16 vCPUs (Intel Xeon).", "melt, quench and vibrations of the glass with PET-MAD, 6 runs (141 atoms): 4,063 to 6,472 s each on 4 vCPUs (AMD EPYC).", "r²SCAN relaxation of the glass in our DFT code, 6 runs (141 atoms): 141 to 442 s each on 16 vCPUs (AMD EPYC, Intel Xeon).", "levels of the glass in our DFT code, once with HSE06 and twice with dielectric-dependent PBE0, 6 runs (141 atoms): 190 to 374 s each on 16 vCPUs (AMD EPYC).", "melt and quench of the insulator on the channel with PET-MAD, 10 runs (259 atoms): 1,436 to 1,662 s each on 16 vCPUs (AMD EPYC).", "r²SCAN relaxation of the stack in our DFT code, 10 runs (259 atoms): 116 to 471 s each on 16 vCPUs (AMD EPYC, Intel Xeon)."]}